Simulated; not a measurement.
{"formula": "SrBiSb", "space_group": "P2_1/m", "property": "optical response and colour of a metal", "method": {"name": "r²SCAN+rVV10", "program": "dft", "known_error": "In our tests on 21 metals, its reflectance near 633 nm missed the measured one by 4 percentage points in the median, but by 19 to 28 in copper, TiN and AuAl₂, and in an earlier test by 38 in VN."}, "notes": ["The spectrum is that of independent particles, without local fields or spin–orbit coupling. The free electrons' damping isn't calculated, but taken as 0.1 eV. The transitions between bands are smeared by 0.1 eV, and their lifetimes, which would smooth peaks and dips, are left out.", "A reflectance is a flat surface's at normal incidence, and the colour is that of its mirror reflection in daylight. They and ε are means over polarisations. The film is free-standing and has that mean ε, and the sunlight is AM1.5G. The sphere is far smaller than the wavelength, and a value for a range is a mean over photon energy.", "The lowest plasmon is taken as the first energy at which ε₁ rises through zero with an ε₂ under 2, or under 5 if that zero is sharp. The strongest peak of energy loss can lie far higher. Over 8 eV ε₁ often grazes zero, so the plasmon can be many eV wide, and another zero could have counted. Its energy hasn't been tested against measurement."], "values": {"unscreened_plasma_energy_of_free_electrons_eV": 1.72, "least_unscreened_plasma_energy_over_polarisations_eV": 0.88, "polarisation_of_plasmon_and_onset": "in the direction in which the crystal conducts best", "lowest_plasmon_eV": 12.87, "interband_onset_eV": null, "reflectance_percent": {"450 nm": 50, "550 nm": 54, "633 nm": 58, "650 nm": 58}, "permittivity_at_633_nm": {"ε1": -3.1, "ε2": 20}, "interband_ε2": {"0.5 eV": 29, "0.75 eV": 36, "1 eV": 32, "1.25 eV": 32, "1.5 eV": 29, "2 eV": 19, "3 eV": 11, "5 eV": 6.9}, "plasmonic_quality_−ε1/ε2_at_633_nm": 0.15, "colour_CIELAB": {"L*": 78, "a*": 2, "b*": 4, "C*": 4}, "sunlight_absorbed_by_an_opaque_piece_percent": 45, "daylight_through_a_10_nm_film_percent": 27, "width_of_hyperbolic_range_eV": 0.0, "absorption_of_a_small_sphere_in_water_um2_per_um3": {"400 to 700 nm": 17, "700 to 1350 nm": 3.9}, "mean_interband_ε2_from_800_to_2500_nm": 32}, "structure": {"cell": {"a": 4.909, "b": 4.427, "c": 9.272, "beta": 103.52}, "sites": [["Sr", "2e", 0.0926, 0.25, 0.203], ["Bi", "2e", 0.7063, 0.25, 0.4801], ["Sb", "2e", 0.4479, 0.25, 0.8895]], "relaxed_in": "r²SCAN+rVV10", "starting_structure": "a calculated one, made by putting other elements into a structure from the Materials Project or the Crystallography Open Database and relaxing it with the learned potential PET-OMat"}, "ground_state": {"method": "r²SCAN+rVV10", "program": "dft", "energy_above_hull_meV_per_atom": 4, "magnetic_order": "none"}, "notes_on_the_results": {"notes": ["The free electrons' plasma energy is 1.72 eV (2.1 along b, 1.9 along a and 0.9 perpendicular to the ab plane). The plasmon is given for light polarised in the direction in which the crystal conducts best. That polarisation's ε₁ first rises through zero at 0.20 eV, but with an ε₂ of 80 that is too damped to count as a plasmon. The lowest zero that is sharp, or has little loss, is the plasmon at 12.87 eV.", "Up to 8 eV, the mean ε₂ of the transitions between bands has a local peak of 37 at 0.7 eV. For light polarised in the direction in which the crystal conducts best, the ε₂ of the transitions between bands is already over 1 at 0.3 eV, the lowest energy that is looked at, so no onset is given. A clear window, in which it stays under 1 just above the plasmon, is looked for only where the plasmon lies under 5 eV.", "At 633 nm, by axis, ε is −11 + 22i along b, −5.2 + 20i at 10° from a and 7.3 + 18i nearly perpendicular to the ab plane. Depending on the polarisation, the reflectance runs from 48 to 67%, a contrast of 19 points.", "The absorption of a small sphere of it in water has no strong, clear peak between 0.5 and 5 eV, but rises to 78 μm² per μm³ by 5 eV. The sphere's plasmon needs ε₁ near −3.5 and a small ε₂.", "From 1.32 eV to 3.08 eV, ε₁ is negative for one polarisation and positive for another, and that is the widest of several such stretches. But to count as hyperbolic it has to be larger in size than ε₂ in both, and no such range is 0.05 eV wide. Within that stretch it comes nearest at 1.80 eV, where ε is −13 + 29i along b and 8.3 + 19i at 24° from c."]}, "run_times": {"this_property": ["r²SCAN+rVV10 single point with independent-particle optics (6 atoms, 320 k-points, 105 bands, k·p interpolation between the k-points): 2.9 min on 4 vCPUs (Intel Xeon)."]}}